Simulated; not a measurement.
{"formula": "AgZn2Ga", "space_group": "R3m", "property": "orbital make-up of the electronic states", "method": {"name": "r²SCAN, with Löwdin's projections of the states", "program": "our DFT code", "known_error": "In our tests on 61 crystals, our DFT code and VASP agreed within 0.05 eV on a centre and 1 point on a share nine times in ten, but another choice of orbitals often changes a share by 10 to 60% of itself, and typically moves a centre by 0.1 eV, or by 0.3 for an early metal's d and 0.7 for a metal's p."}, "notes": ["Our DFT code projects the states on free atoms' orbitals, made orthogonal by Löwdin's method, and our own script averages over energy, so counts and shares are approximate.", "A shell's centre is the mean energy of the middle 80% of its filled states, over all its element's atoms, and its marks are the means around their 10% and 90% points. Its count includes its share of the bonds, so a formally empty shell has one too.", "In our tests against measurement (in arXiv:1505.05245 and arXiv:2007.11150), r²SCAN put the d states of Zn and Cd 1.6 to 3.2 eV too high.", "Energies are from the Fermi level, and states are counted down to −12 eV, or −17 for Zn 3d, Ga 4s and Ga 4p. A shell may have gaps between its marks, so its centre is a mean and needn't be a level. Weight in a distant band can pull a mark far out, and the centre too.", "Densities of states are of both spins, and are converged to about 5%, except beside narrow peaks and in dips. Those at the Fermi level are averaged over about 0.1 eV, so beside a steep edge they take in its tail."], "caution": "Some of these results are doubtful; see the notes after them.", "values": {"filled_shells": {"Ag 4d": {"electrons_per_atom": 9.9, "centre_eV": -5.36, "lower_mark_eV": -6.7, "upper_mark_eV": -4.2}, "Zn 3d": {"electrons_per_atom": 10.0, "centre_eV": -7.84, "lower_mark_eV": -8.2, "upper_mark_eV": -7.3}, "Ga 4s": {"electrons_per_atom": 1.4, "centre_eV": -6.0, "lower_mark_eV": -10.6, "upper_mark_eV": -1.3}, "Ga 4p": {"electrons_per_atom": 2.6, "centre_eV": -4.39, "lower_mark_eV": -9.1, "upper_mark_eV": -0.9}}, "states_at_the_fermi_level_per_eV_per_atom": 0.28, "mean_states_per_eV_per_atom_in_ranges_from_the_fermi_level": {"−1.5 to 0 eV": 0.27, "−0.3 to 0 eV": 0.27, "0 to 0.3 eV": 0.27, "0 to 1.5 eV": 0.26}, "shares_at_the_fermi_level_percent": {"Ga 4p": 24, "Ga 4s": 9, "Ag 4d": 4, "Zn 3d": 1, "the rest": 63}, "states_at_the_fermi_level_per_eV_per_atom_of_its_element": {"Ag 4d": 0.043, "Zn 3d": 0.007, "Ga 4s": 0.096, "Ga 4p": 0.27}}, "structure": {"cell": {"a": 2.919, "c": 25.741}, "sites": [["Ag", "3a", 0, 0, 0], ["Zn", "3a", 0, 0, 0.25], ["Zn", "3a", 0, 0, 0.4174], ["Ga", "3a", 0, 0, 0.8337]], "relaxed_in": "r²SCAN", "starting_structure": "a calculated one from the Alexandria database"}, "ground_state": {"method": "r²SCAN", "program": "our DFT code", "energy_above_hull_meV_per_atom": 67, "magnetic_order": "none"}, "notes_on_the_results": {"notes": ["Within 1.5 eV of the Fermi level the density of states, per eV and atom and averaged over about 0.1 eV, is highest (0.32) at +0.35 eV. Within 1.5 eV of the Fermi level it is lowest (0.21) at +0.85 eV.", "The rest of the states lies in shells that aren't named, such as most elements' outer s, or in no orbital, as between the atoms. At the Fermi level it is so large that the named shells are a poor description. Most metals' empty p shells aren't projected on, so their neighbours' counts and shares take in part of that weight."]}, "run_times": {"this_property": ["Our DFT code, r²SCAN single point with density of states (4 atoms, 14×14×14 k-mesh, 26×26×26 k-mesh for the density of states): 31 s on 16 vCPUs (AMD EPYC)."]}}